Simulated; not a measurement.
{"title": "The residual resistivity of Al3Zr (L12) with a long-range order of 0.74", "composition, at.%": {"Zr": 25.0, "Al": 75.0}, "the perfect crystal": "Al3Zr (L12), Pm-3m (221)", "series": ["The residual resistivity of Al3Zr (L12) as it loses its order", "The residual resistivity of aluminides with a long-range order of about 0.75"], "method": "The Kubo–Greenwood formula, summed by our own script on the levels and velocities of plane-wave PAW DFT in VASP 6.6.1, in r²SCAN, PBEsol and LDA, all on structures that PBEsol relaxed at 400 eV on 2×2×2 k-points. Each method has one self-consistent run on each cell, on 8 other inequivalent k-points, at 400 eV, with a Gaussian smearing of 0.1 eV and the PBE PAW datasets Al and Zr_sv. The runs have no spin, and no moments were tried. A periodic cell conducts perfectly by itself, so each one's conductivity, as a mean over directions, was summed with an added scattering rate η of 0.1 to 0.5 eV (a Lorentzian's half width), and fitted to 1/(ρ + aη) + cη. The result is the cells' mean ρ, and the extrapolation is our own. The atoms are at rest, so it leaves out phonons, as well as grain boundaries, surfaces, spin–orbit coupling and localisation beyond the cell.", "structures found by": "Three supercells of different shapes each had 52 Zr and 156 Al sites. In each, 10 random atoms of each element swapped places. The long-range order is 1 less the shares of each element's sites that hold the other, so that 0 is random. Each cell was shaken and relaxed on the learned potential PET-MAD, and PBEsol then relaxed its atoms and its cell. The disorder is frozen in, and wasn't annealed. We didn't calculate whether the crystal would hold so much, or would hold it in this form, so a real film may instead have other defects, clusters or a second phase.", "our tests": "We compared about 680 of our results with about 3 defects for each 100 sites, in PBEsol, with the dilute limit by another method and program, which they needn't match exactly. In hosts with ample carriers, about 530 defects with no spin gave a median of 0.99 times that limit, with four fifths between 0.78 and 1.22 times, and all between 0.3 and 2.5. Another 70 weak scatterers, whose limit is under 5 µΩ·cm, gave 0.8 to 2.3 times, and 34 that were run with spin 0.2 to 1.9. In semimetals and other hosts with few carriers, 46 gave 0.1 to 3.3 times. That leaves out the cases that we call unresolved and ten whose guests lay in another place, and no larger amount was compared. The functionals share these errors, so their spread is no bound on them.", "lab check": "This method narrowly passed its lab check on crystals. r²SCAN (or PBEsol, for three with moments) was off by a factor of 1.32 on average, where our limit for passing is 1.35, against the measured residual resistivities of 21 crystals with 2 to 26% of vacancies or solutes. It gave 0.6 to 1.3 times the measured value, but 3.5 times for one nitride whose perfect crystal is unstable. It put in the right order all ten pairs that differ only in amount, and whose measured values differ by over 20%. None had interstitials or exchanged atoms, and none was of NiAl, TiN, Ru, Mo, Rh or Ir.", "results": {"r²SCAN": {"the residual resistivity, in µΩ·cm": 107, "the same from each cell alone, µΩ·cm": [111, 105, 105], "the same from η of 0.2 to 0.6 eV, µΩ·cm": 108, "the same for the perfect crystal, which should give zero, µΩ·cm": 0.6, "states at the Fermi level, per eV and atom": 0.41, "the perfect crystal's states there": 0.39, "energy over the perfect crystal, eV per atom": 0.132}, "PBEsol": {"the residual resistivity, in µΩ·cm": 107, "the same from each cell alone, µΩ·cm": [110, 106, 105], "the same from η of 0.2 to 0.6 eV, µΩ·cm": 108, "the same for the perfect crystal, which should give zero, µΩ·cm": 0.7, "states at the Fermi level, per eV and atom": 0.44, "the perfect crystal's states there": 0.42, "energy over the perfect crystal, eV per atom": 0.119}, "LDA": {"the residual resistivity, in µΩ·cm": 108, "the same from each cell alone, µΩ·cm": [111, 107, 105], "the same from η of 0.2 to 0.6 eV, µΩ·cm": 109, "the same for the perfect crystal, which should give zero, µΩ·cm": 0.7, "states at the Fermi level, per eV and atom": 0.44, "the perfect crystal's states there": 0.42, "energy over the perfect crystal, eV per atom": 0.123}}, "the methods' range, as % of their mean": 1, "each element's rough share of the states at the Fermi level within the atoms' spheres, in r²SCAN, %": {"Zr": 73, "Al": 27}, "the relaxed cells, in PBEsol": {"density, g/cm³": 4.13, "the perfect crystal's density, g/cm³": 4.23, "swelling over the perfect crystal with as many sites, % by volume (unsure by 0.5 points or more)": 2.4, "the largest principal strain of any cell against the perfect crystal, at equal volumes, % (unsure by up to 2 points)": 0.3, "rms move of the atoms from their sites, Å": 0.08, "shortest and typical distance from an atom of the first element to the nearest of the second, Å": {"Zr–Zr": [2.76, 3.01], "Zr–Al": [2.75, 2.84], "Al–Al": [2.71, 2.84]}}, "the first cell": {"vectors, Å": [[0.006, -12.328, -8.187], [-0.017, -8.23, 12.298], [-16.443, -0.005, 0.019]], "atoms, Å": [["Al", -12.22, -16.54, 0.04], ["Al", -12.31, -14.48, 2.03], ["Al", -10.3, -16.45, 2.09], ["Al", -10.22, -14.42, 0.02], ["Al", -12.3, -14.36, 6.18], ["Al", -10.29, -16.48, 6.11], ["Al", -10.26, -14.4, 4.15], ["Al", -12.34, -10.3, -2.01], ["Al", -10.26, -12.34, -2.08], ["Al", -10.25, -10.4, -4.12], ["Al", -12.33, -10.28, 1.97], ["Al", -10.24, -12.35, 1.99], ["Al", -10.31, -10.29, -0.03], ["Al", -12.38, -10.27, 6.15], ["Al", -10.28, -10.27, 4.03], ["Al", -12.37, -10.26, 10.28], ["Al", -10.31, -4.1, -2.0], ["Al", -10.33, -10.18, 8.26], ["Al", -12.32, -6.17, -2.01], ["Al", -10.3, -8.26, -2.02], ["Al", -10.28, -14.34, 8.17], ["Al", -12.33, -8.23, -0.02], ["Al", -12.32, -6.17, 2.02], ["Al", -10.31, -8.2, 1.97], ["Al", -10.3, -6.15, 0.01], ["Al", -12.28, -6.17, 6.18], ["Al", -10.24, -8.22, 6.17], ["Al", -10.25, -6.15, 4.08], ["Al", -12.33, -18.5, 2.07], ["Al", -10.34, -8.22, 10.34], ["Al", -12.36, -2.04, 2.08], ["Al", -10.25, -4.12, 2.08], ["Al", -10.3, -1.97, 0.03], ["Al", -12.3, -14.48, -1.98], ["Al", -10.26, -4.17, 6.2], ["Al", -10.24, -14.35, -4.1], ["Al", -12.37, -10.32, -6.11], ["Al", -10.31, -12.32, -6.14], ["Al", -10.38, -18.55, 4.13], ["Al", -8.24, -14.39, 2.07], ["Al", -6.17, -16.45, 2.11], ["Al", -6.21, -14.37, 0.01], ["Al", -8.26, -16.45, 4.14], ["Al", -8.29, -14.32, 6.18], ["Al", -6.24, -16.5, 6.15], ["Al", -6.24, -14.41, 4.16], ["Al", -8.21, -12.31, -4.13], ["Al", -8.2, -10.35, -2.05], ["Al", -6.19, -12.35, -2.1], ["Al", -6.19, -10.34, -4.15], ["Al", -8.24, -12.37, -0.1], ["Al", -8.23, -10.3, 1.94], ["Al", -6.22, -12.32, 2.0], ["Al", -6.16, -10.3, -0.02], ["Al", -8.21, -10.19, 6.15], ["Al", -6.2, -12.23, 6.17], ["Al", -6.16, -10.25, 4.1], ["Al", -8.24, -10.17, 10.35], ["Al", -6.15, -4.07, -2.04], ["Al", -6.16, -10.25, 8.22], ["Al", -6.16, -8.18, -2.08], ["Al", -8.23, -6.1, 2.09], ["Al", -6.17, -8.21, 2.05], ["Al", -6.18, -6.11, 0.0], ["Al", -8.23, -6.16, 6.13], ["Al", -6.23, -8.18, 6.15], ["Al", -6.23, -6.12, 4.1], ["Al", -8.17, -8.28, 8.3], ["Al", -8.19, -18.52, 2.19], ["Al", -6.18, -8.18, 10.3], ["Al", -6.23, -6.18, 8.21], ["Al", -8.23, -1.98, 2.11], ["Al", -6.21, -4.11, 2.12], ["Al", -6.15, -2.02, 0.01], ["Al", -8.28, -4.04, 4.16], ["Al", -8.21, -14.35, -2.09], ["Al", -6.2, -4.12, 6.1], ["Al", -6.2, -14.4, -4.09], ["Al", -8.24, -8.27, 12.28], ["Al", -6.15, -12.34, -6.14], ["Al", -6.13, -18.52, 4.1], ["Al", -4.12, -14.4, 2.06], ["Al", -2.06, -16.46, 2.09], ["Al", -2.05, -14.42, 0.05], ["Al", -4.05, -14.36, 6.2], ["Al", -1.98, -16.41, 6.21], ["Al", -2.05, -14.37, 4.13], ["Al", -2.04, -12.31, -2.02], ["Al", -1.99, -10.29, -4.08], ["Al", -4.1, -10.31, 2.04], ["Al", -2.09, -10.32, 0.01], ["Al", -4.13, -10.28, 6.19], ["Al", -2.09, -12.32, 6.18], ["Al", -2.08, -10.3, 4.12], ["Al", -4.12, -12.34, 8.21], ["Al", -4.14, -10.3, 10.22], ["Al", -2.08, -4.11, -2.07], ["Al", -2.14, -10.3, 8.21], ["Al", -4.15, -6.11, -2.06], ["Al", -2.07, -8.23, -2.02], ["Al", -2.02, -6.17, -4.07], ["Al", -4.15, -6.15, 2.08], ["Al", -2.07, -8.24, 2.07], ["Al", -2.07, -6.13, 0.0], ["Al", -4.15, -6.16, 6.13], ["Al", -2.1, -8.23, 6.16], ["Al", -2.07, -6.18, 4.12], ["Al", -4.07, -18.49, 2.12], ["Al", -2.08, -8.19, 10.27], ["Al", -2.06, -6.17, 8.21], ["Al", -4.09, -2.08, 2.08], ["Al", -2.05, -4.13, 2.06], ["Al", -2.04, -2.07, -0.02], ["Al", -4.11, -14.41, -2.05], ["Al", -2.06, -4.16, 6.17], ["Al", -2.03, -14.42, -4.06], ["Al", -4.12, -10.29, -6.14], ["Al", -1.99, -12.34, -6.13], ["Al", -16.44, -14.41, 2.06], ["Al", -14.34, -16.48, 2.02], ["Al", -14.33, -14.5, 0.02], ["Al", -16.43, -14.41, 6.26], ["Al", -14.43, -16.46, 6.27], ["Al", -14.37, -14.41, 4.11], ["Al", -16.43, -10.28, -2.02], ["Al", -14.37, -12.38, -2.0], ["Al", -14.43, -10.27, -4.04], ["Al", -0.02, -10.31, 2.04], ["Al", -14.38, -12.37, 2.05], ["Al", -14.36, -10.26, 0.02], ["Al", -0.04, -10.28, 6.16], ["Al", -14.39, -12.35, 6.18], ["Al", -14.39, -10.26, 4.11], ["Al", -0.06, -10.29, 10.24], ["Al", -14.4, -4.14, -2.02], ["Al", -14.43, -10.26, 8.21], ["Al", -16.43, -8.24, -4.0], ["Al", -16.42, -6.18, -2.05], ["Al", -14.4, -6.18, -4.05], ["Al", -16.42, -6.16, 2.1], ["Al", -14.39, -8.23, 2.03], ["Al", -14.36, -6.17, 0.02], ["Al", -16.43, -6.18, 6.16], ["Al", -14.4, -8.22, 6.14], ["Al", -0.05, -18.5, 2.07], ["Al", -14.44, -8.2, 10.26], ["Al", -14.39, -6.17, 8.21], ["Al", -16.44, -2.09, 2.08], ["Al", -14.39, -4.15, 2.07], ["Al", -14.43, -2.09, 0.03], ["Al", -16.43, -14.45, -1.98], ["Al", -14.33, -4.17, 6.2], ["Al", -14.38, -14.46, -4.03], ["Al", -16.42, -10.27, -6.04], ["Al", -14.43, -12.34, -6.07], ["Al", -14.45, -18.5, 4.13], ["Zr", -12.43, -16.46, 4.18], ["Zr", -12.41, -12.4, -4.07], ["Zr", -12.34, -12.41, 0.03], ["Zr", -12.4, -12.35, 4.05], ["Zr", -10.28, -12.22, 6.13], ["Zr", -12.41, -12.27, 8.26], ["Zr", -12.27, -8.26, -4.16], ["Zr", -12.28, -8.3, 4.07], ["Zr", -12.46, -8.29, 8.24], ["Zr", -10.17, -6.26, 8.28], ["Zr", -12.34, -4.02, 0.02], ["Zr", -12.26, -4.06, 4.05], ["Zr", -12.49, -0.04, 0.06], ["Zr", -8.12, -16.39, 0.03], ["Zr", -8.2, -12.24, 4.01], ["Zr", -8.3, -12.16, 8.25], ["Zr", -8.29, -8.29, -4.12], ["Zr", -8.22, -6.15, -2.05], ["Zr", -6.14, -14.29, 8.14], ["Zr", -8.2, -8.25, 0.05], ["Zr", -8.21, -8.24, 4.02], ["Zr", -8.23, -4.02, 0.07], ["Zr", -8.23, -10.39, -6.29], ["Zr", -4.12, -16.47, -0.01], ["Zr", -4.14, -16.38, 4.12], ["Zr", -4.01, -12.44, -4.14], ["Zr", -4.13, -10.29, -2.09], ["Zr", -4.15, -12.42, 0.01], ["Zr", -2.06, -12.36, 2.1], ["Zr", -4.17, -12.32, 4.16], ["Zr", -4.07, -8.2, -4.14], ["Zr", -4.12, -8.14, 0.09], ["Zr", -4.14, -8.21, 4.1], ["Zr", -4.14, -8.17, 8.18], ["Zr", -4.08, -4.08, 0.05], ["Zr", -4.09, -4.12, 4.11], ["Zr", -4.06, -0.09, 0.02], ["Zr", -2.02, -18.47, 4.19], ["Zr", -0.02, -16.47, 0.01], ["Zr", -16.36, -16.38, 4.13], ["Zr", -16.41, -12.45, -4.02], ["Zr", -16.38, -12.4, 0.0], ["Zr", -16.36, -12.35, 4.18], ["Zr", -16.45, -12.28, 8.22], ["Zr", -14.37, -8.22, -2.01], ["Zr", -0.09, -8.19, 0.07], ["Zr", -0.08, -8.27, 4.12], ["Zr", -14.34, -6.19, 4.11], ["Zr", -0.04, -8.25, 8.19], ["Zr", -0.03, -4.08, 0.0], ["Zr", -0.07, -4.08, 4.11], ["Zr", -16.39, -0.09, 0.02]]}, "run_times": ["relaxations with the learned potential PET-MAD, and not DFT, 4 runs (208 atoms): 30 to 34 s each on 4 vCPUs (Intel Xeon).", "PBEsol relaxation, in VASP, 4 runs (208 atoms): 757 to 3,085 s each on 32 vCPUs (AMD EPYC, Intel Xeon).", "r²SCAN single point with optical matrix elements, in VASP, 6 runs (208 atoms): 1,597 to 2,855 s each on 32 vCPUs (AMD EPYC, Intel Xeon).", "PBEsol single point with optical matrix elements, in VASP, 6 runs (208 atoms): 882 to 2,017 s each on 32 vCPUs (AMD EPYC, Intel Xeon).", "LDA single point with optical matrix elements, in VASP, 6 runs (208 atoms): 1,139 to 1,754 s each on 32 vCPUs (AMD EPYC, Intel Xeon)."]}